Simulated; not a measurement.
{"formula": "Ca3AlSb3", "space_group": "Pnma", "property": "electric field gradients and quadrupole couplings", "method": {"name": "r²SCAN+rVV10", "program": "dft", "known_error": "In our tests on 74 crystals, 83 quadrupole couplings of various elements lay typically 10% from the measured ones, and within 25% four times in five, though small ones can be far off."}, "notes": ["The gradients are for atoms at rest. Vzz is the tensor's principal value of largest size. A coupling is the size of eQVzz/h, for the isotope's tabulated quadrupole moment Q (Stone, IAEA, INDC(NDS)-0833, 2021). A site's number counts its element's sites in the structure's order.", "Spin–orbit coupling is left out, which can move the gradients at and beside Sb. In our tests it moved some heavy elements' by next to nothing, and Bi's in Bi₂Se₃ by over half.", "The remaining notes are on the crystal's structure and ground state.", "Without spin–orbit coupling, a narrow gap in r²SCAN+rVV10 of a compound of Sb, Te, Hg or Tl can be too wide as well as too narrow.", "With spin–orbit coupling a gap in r²SCAN+rVV10 is usually too narrow, so it needn't be nearer the real one than the gap without."], "caution": "Some of these results are doubtful; see the notes after them.", "values": {"sites": {"Ca1": {"Vzz_1e21_V_per_m2": 1.45, "asymmetry": 0.57, "isotope": "43Ca", "quadrupole_coupling_size_MHz": 1.43, "highest_NQR_line_MHz": 0.297}, "Ca2": {"Vzz_1e21_V_per_m2": 2.31, "asymmetry": 0.08, "isotope": "43Ca", "quadrupole_coupling_size_MHz": 2.28, "highest_NQR_line_MHz": 0.488}, "Ca3": {"Vzz_1e21_V_per_m2": 0.59, "asymmetry": 0.66, "isotope": "43Ca", "quadrupole_coupling_size_MHz": 0.578, "highest_NQR_line_MHz": 0.118}, "Al": {"Vzz_1e21_V_per_m2": -0.191, "asymmetry": 0.98, "isotope": "27Al", "quadrupole_coupling_size_MHz": 0.678, "highest_NQR_line_MHz": 0.18}, "Sb1": {"Vzz_1e21_V_per_m2": -17.6, "asymmetry": 0.66, "Vzz_axis": "at 86° to its shortest bond (to Al)", "isotope": "121Sb", "quadrupole_coupling_size_MHz": 230, "highest_NQR_line_MHz": 64.5}, "Sb2": {"Vzz_1e21_V_per_m2": 22.0, "asymmetry": 0.31, "Vzz_axis": "at 12° to its shortest bond (to Al)", "isotope": "121Sb", "quadrupole_coupling_size_MHz": 289, "highest_NQR_line_MHz": 85.1}, "Sb3": {"Vzz_1e21_V_per_m2": 18.6, "asymmetry": 0.12, "Vzz_axis": "towards a neighbouring Al", "isotope": "121Sb", "quadrupole_coupling_size_MHz": 244, "highest_NQR_line_MHz": 73.1}}}, "structure": {"cell": {"a": 12.851, "b": 4.486, "c": 14.225}, "sites": [["Ca", "4c", 0.0597, 0.25, 0.111], ["Ca", "4c", 0.2723, 0.25, 0.2797], ["Ca", "4c", 0.3492, 0.25, 0.9956], ["Al", "4c", 0.0667, 0.25, 0.7029], ["Sb", "4c", 0.0402, 0.25, 0.3509], ["Sb", "4c", 0.1128, 0.25, 0.8898], ["Sb", "4c", 0.2556, 0.25, 0.6194]], "relaxed_in": "r²SCAN+rVV10", "starting_structure": "a calculated one from the Materials Project"}, "ground_state": {"method": "r²SCAN+rVV10", "program": "dft", "energy_above_hull_meV_per_atom": 0, "magnetic_order": "none"}, "notes_on_the_results": {"notes": ["By Löwdin's projections, Sb1's p orbital along the axis of Vzz holds 1.51 electrons, and the two across it 1.26 each on average; Sb2's p orbital along the axis of Vzz holds 1.18 electrons, and the two across it 1.46 each on average; Sb3's p orbital along the axis of Vzz holds 1.19 electrons, and the two across it 1.45 each on average. These counts move charge from anions to cations, so they compare only between sites with like neighbours, and to about 0.03 electron. In our tests such counts followed large changes of a gradient, but not always those of about 10%.", "Where the asymmetry is near 1, Vzz's sign and axis say little.", "The remaining notes are on the crystal's structure and ground state.", "The ground state's band edges weren't searched for again with spin–orbit coupling, so its gap with that may be too wide."]}, "run_times": {"this_property": ["r²SCAN+rVV10 single point with electric field gradients (28 atoms, 60 k-points): 20 s on 16 vCPUs (AMD EPYC).", "r²SCAN+rVV10 single point (28 atoms, 60 k-points): 27 s on 16 vCPUs (AMD EPYC).", "Together these used 13 vCPU-minutes."]}}